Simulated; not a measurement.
{"formula": "CdSb", "space_group": "Pbca", "property": "the gap and the moments in a hybrid functional", "method": {"name": "a hybrid functional, starting from the crystal as relaxed in r²SCAN+rVV10", "program": "dft", "settings": {"hybrid": "PBE0"}, "run_in": "PBE0", "as_run": ["The DFT code calculated the crystal as relaxed in r²SCAN+rVV10, with no atom moved, in PBE0, which has 25% exact exchange at every range, with the rest of exchange and correlation from PBE."], "in_general": "Bands and any moments are made self-consistent in the hybrid from the ground state's magnetic order, with atoms held and without spin–orbit coupling. The less a crystal screens, the more exact exchange it needs. In our tests against 125 nonmagnetic solids' measured gaps, HSE06 was mostly nearer where PBE0 gave under 5 eV, which averaged 0.5 too wide. PBE0 was nearer above. Beyond 6.5 eV both fell short. The DFT code gives the levels and the moments, and our own scripts find the band edges among them."}, "notes": ["The DFT code calculated the crystal as relaxed in r²SCAN+rVV10, with no atom moved, in PBE0, which has 25% exact exchange at every range, with the rest of exchange and correlation from PBE."], "structure": {"cell": {"a": 6.495, "b": 8.283, "c": 8.573}, "sites": [["Cd", "8c", 0.0457, 0.1207, 0.1334], ["Sb", "8c", 0.1398, 0.574, 0.8966]], "relaxed_in": "r²SCAN+rVV10", "starting_structure": "a measured one from the Crystallography Open Database"}, "values": {"band_gap_by_PBE0_in_eV": 1.04}, "notes_on_the_results": {"notes": ["Band gap (PBE0): 1.04 eV, indirect, from a point near k = (0.43, 0, 0) to a point near k = (0.28, 0.23, 0.13). At their nearest, the two edges' k-points lie 0.25 Å⁻¹ apart. The least direct gap is 1.31 eV, at a point near k = (0.47, 0, 0). r²SCAN+rVV10's own gap is 0.33 eV, and its least direct gap is 0.59 eV. Here k is in the reciprocal axes of the conventional cell."]}, "run_times": {"this_calculation": ["PBE0 single point (16 atoms, 54 k-points): 80 s on 32 vCPUs (AMD EPYC).", "PBE0 single point with band energies (16 atoms, 54 k-points, bands at 8 k-points): 2.8 min on 32 vCPUs (AMD EPYC).", "Together these used 2.2 vCPU-hours."]}}